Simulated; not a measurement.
{"formula": "ZnIn2Te4", "space_group": "I-4", "property": "relaxed structure and ground state", "method": {"name": "PBE", "program": "dft", "in_general": "The crystal is relaxed with density functional theory in a plane-wave PAW code, using PBE, a GGA functional, with spin. DFT starts from a learned potential's guess (PET-MAD or PET-OMat) where that lies near the starting structure, and from the starting structure too where the guess goes far. A few collinear magnetic orders are tried wherever a moment survives, and the relaxation keeps the starting symmetry unless such an order lowers it. All this is at 0 K, for perfectly ordered crystals, without zero-point energy, spin–orbit coupling, a Hubbard U or long-range dispersion forces.", "caveats": ["Spin–orbit coupling, which is left out, may narrow this gap. In our tests on 257 tellurides, pooled over methods from PBE and r²SCAN to hybrids and G₀W₀, it took 0.2 eV off the gap in the median, and up to 0.6."]}, "structure": {"cell": {"a": 6.248, "c": 12.618}, "sites": [["Zn", "2a", 0, 0, 0], ["In", "2b", 0, 0, 0.5], ["In", "2c", 0, 0.5, 0.25], ["Te", "8g", 0.2146, 0.2639, 0.8684]], "relaxed_in": "PBE", "starting_structure": "a calculated one from the Materials Project", "before_relaxation": {"space_group": "I-4", "cell": {"a": 6.209, "c": 12.495}, "sites": [["Zn", "2a", 0, 0, 0], ["In", "2b", 0, 0, 0.5], ["In", "2c", 0, 0.5, 0.25], ["Te", "8g", 0.2169, 0.2617, 0.8691]]}}, "values": {"volume_Å3_per_atom": 35.18, "density_g_per_cm3": 5.43, "formation_energy_eV_per_atom": -0.381, "band_gap_eV": 0.85, "least_direct_gap_eV": 0.85, "magnetic_order": "none"}, "notes_on_the_results": {"notes": ["Relaxed ZnIn₂Te₄: space group I-4, 7 atoms in the primitive cell, 35.18 Å³ per atom, 5.43 g/cm³", "Neighbours: Zn has 4 Te at 2.70 Å [ZnTe₄ tetrahedron, angles 104 to 112°]. In1 has 4 Te at 2.85 Å [InTe₄ tetrahedron]. In2 has 4 Te at 2.85 Å [InTe₄ tetrahedron, angles 106 to 117°]. Te has 1 Zn at 2.70 Å and 2 In at 2.85 Å.", "Formation energy: −0.381 eV per atom, from hcp Zn (space group P6_3/mmc), tetragonal In (space group I4/mmm) and trigonal Te (space group P3_121).", "Magnetism: no moments survive from a start with parallel spins.", "Band gap (PBE): 0.85 eV, direct, at Γ. Spin–orbit coupling, which is left out, may narrow this gap. In our tests on 257 tellurides, pooled over methods from PBE and r²SCAN to hybrids and G₀W₀, it took 0.2 eV off the gap in the median, and up to 0.6."]}, "run_times": {"this_calculation": ["PBE single point, 2 runs (7 atoms): 5 s (36 k-points, spin-polarised) and 8 s (6×6×6 k-mesh) on 4 vCPUs (AMD EPYC).", "PBE relaxation, 3 runs (7 atoms): from 8 s (75 k-points, 5 steps) to 8 s (144 k-points, 2 steps) on 4 vCPUs (AMD EPYC), summing to 24 s.", "PBE single point with band energies, 4 runs (7 atoms, 5×5×5 k-mesh): from 6 s (bands at 13 k-points) to 13 s (bands at 80 k-points) on 4 vCPUs (AMD EPYC), summing to 32 s.", "Together these used 4.6 vCPU-minutes."]}}